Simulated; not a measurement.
{"formula": "C32H16F12N6O4S8Zn", "space_group": "P-1", "property": "Bader charges", "method": {"name": "r²SCAN+rVV10, with Bader's analysis of the density", "program": "our DFT code", "known_error": "In our tests on over 100 crystals, our DFT code's and VASP's mean charges of an element differed by 0.01 e in the median, and by about 0.3 e at most, in perchlorates, where our DFT code's match a calculation with all the electrons."}, "notes": ["Sites are numbered by element in the order of the structure's list, and are given only where an element's atoms differ by 0.05 e or more.", "A Bader charge is not an oxidation state: in a salt it's usually smaller, and in an alloy it also counts how the atoms share the space.", "Our own script averages the atoms' charges, and gives any maximum of the density on a bond between two like atoms of a non-metal or metalloid to those atoms."], "caution": "The crystal's structure or ground state is in some doubt; see the notes after the results.", "structure": {"cell": {"a": 8.759, "b": 9.146, "c": 13.214, "alpha": 74.65, "beta": 79.63, "gamma": 70.11}, "sites": [["Zn", "1a", 0, 0, 0], ["C", "2i", 0.009, 0.7239, 0.8724], ["C", "2i", 0.0469, 0.2743, 0.4735], ["C", "2i", 0.0538, 0.7074, 0.1844], ["C", "2i", 0.1293, 0.2222, 0.0597], ["C", "2i", 0.1152, 0.1398, 0.5449], ["C", "2i", 0.1328, 0.3695, 0.399], ["C", "2i", 0.137, 0.5882, 0.2648], ["C", "2i", 0.1413, 0.7842, 0.8525], ["C", "2i", 0.1909, 0.8278, 0.4247], ["C", "2i", 0.2673, 0.2972, 0.043], ["C", "2i", 0.2823, 0.7845, 0.1253], ["C", "2i", 0.2937, 0.7069, 0.7835], ["C", "2i", 0.3398, 0.845, 0.3877], ["C", "2i", 0.3636, 0.6658, 0.2048], ["C", "2i", 0.3533, 0.2338, 0.6713], ["C", "2i", 0.4177, 0.0967, 0.7389], ["O", "2i", 0.1585, 0.1216, 0.0045], ["O", "2i", 0.1564, 0.8959, 0.8837], ["N", "2i", 0.0517, 0.4937, 0.3338], ["N", "2i", 0.1264, 0.8045, 0.1159], ["N", "2i", 0.2928, 0.5685, 0.2742], ["H", "2i", 0.0149, 0.6316, 0.8337], ["H", "2i", 0.0717, 0.2774, 0.8246], ["H", "2i", 0.2448, 0.0906, 0.5529], ["H", "2i", 0.2651, 0.3349, 0.3989], ["H", "2i", 0.2264, 0.307, 0.6742], ["H", "2i", 0.3402, 0.8646, 0.0697], ["H", "2i", 0.3506, 0.0387, 0.8051], ["H", "2i", 0.4895, 0.6507, 0.2123], ["S", "2i", 0.0101, 0.9593, 0.3742], ["S", "2i", 0.1656, 0.6686, 0.5275], ["S", "2i", 0.3751, 1.0017, 0.2868], ["S", "2i", 0.4819, 0.3, 0.566], ["F", "2i", 0.2474, 0.3954, 0.1069], ["F", "2i", 0.2778, 0.3813, 0.943], ["F", "2i", 0.2847, 0.582, 0.7533], ["F", "2i", 0.3205, 0.8142, 0.6956], ["F", "2i", 0.412, 0.1836, 0.057], ["F", "2i", 0.4246, 0.6583, 0.8373]], "relaxed_in": "r²SCAN+rVV10", "starting_structure": "a measured one from the Crystallography Open Database"}, "values": {"mean_charges_e": {"Zn": 1.41, "C": 0.47, "O": -1.21, "N": -1.29, "H": 0.12, "S": 0.27, "F": -0.68}, "charges_of_unlike_sites_e": {"C1": -0.02, "C2": -0.13, "C3": 0.57, "C4": 0.9, "C5": -0.23, "C6": 0.7, "C7": 1.04, "C8": 0.91, "C9": -0.3, "C10": 1.87, "C11": 0.52, "C12": 1.88, "C13": -0.29, "C14": 0.61, "C15": -0.21, "C16": -0.19, "N1": -1.29, "N2": -1.34, "N3": -1.25, "H1": 0.11, "H2": 0.1, "H3": 0.14, "H4": 0.12, "H5": 0.15, "H6": 0.12, "H7": 0.16, "H8": 0.1, "S1": 0.34, "S2": 0.27, "S3": 0.22, "S4": 0.25}, "mean_basin_volumes_Å3": {"Zn": 8.7, "C": 9.1, "O": 15.5, "N": 15.2, "H": 6.0, "S": 24.8, "F": 15.2}}, "ground_state": {"method": "r²SCAN+rVV10", "program": "our DFT code", "energy_above_hull_meV_per_atom": 341, "magnetic_order": "none"}, "notes_on_the_results": {"notes": ["The basins leave out 3% of the cell, where the density is under 0.001 electrons per bohr³.", "The remaining notes are on the crystal's structure and ground state.", "The crystal's relaxation moved far from the starting structure.", "Its volume ends 8% smaller and its cell's b ends 8% shorter than in the measured structure from which it began. The calculation leaves out thermal and zero-point expansion.", "In our tests on crystals of molecules, so narrow a gap in r²SCAN+rVV10 was typically 25 to 40% narrower than HSE06's, which may itself be too narrow."]}, "run_times": {"this_property": ["Our DFT code, r²SCAN+rVV10 single point with Bader charges (79 atoms, 48 k-points): 2.1 min on 16 vCPUs (Intel Xeon)."]}}